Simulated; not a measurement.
{"formula": "SrNiSn2", "space_group": "Cmcm", "property": "Bader charges", "method": {"name": "r²SCAN, with Bader's analysis of the density", "program": "our DFT code", "known_error": "In our tests on over 100 crystals, our DFT code's and VASP's mean charges of an element differed by 0.01 e in the median, and by about 0.3 e at most, in perchlorates, where our DFT code's match a calculation with all the electrons."}, "notes": ["Sites are numbered by element in the order of the structure's list, and are given only where an element's atoms differ by 0.05 e or more.", "A Bader charge is not an oxidation state: in a salt it's usually smaller, and in an alloy it also counts how the atoms share the space.", "Our own script averages the atoms' charges, and gives any maximum of the density on a bond between two like atoms of a non-metal or metalloid to those atoms.", "Electrons between the atoms, as in an electride, count as an atom's unless the density has a maximum there.", "The values leave out spin–orbit coupling."], "values": {"mean_charges_e": {"Sr": 1.37, "Ni": -0.61, "Sn": -0.38}, "charges_of_unlike_sites_e": {"Sn1": -0.67, "Sn2": -0.09}, "mean_basin_volumes_Å3": {"Sr": 19.8, "Ni": 18.1, "Sn": 29.8}}, "structure": {"cell": {"a": 4.618, "b": 18.568, "c": 4.544}, "sites": [["Sr", "4c", 0, 0.1092, 0.25], ["Ni", "4c", 0, 0.3175, 0.25], ["Sn", "4c", 0, 0.4528, 0.25], ["Sn", "4c", 0, 0.7485, 0.25]], "relaxed_in": "r²SCAN", "starting_structure": "a calculated one from the Materials Project"}, "ground_state": {"method": "r²SCAN", "program": "our DFT code", "energy_above_hull_meV_per_atom": 0, "magnetic_order": "none"}, "run_times": {"this_property": ["Our DFT code, r²SCAN single point with Bader charges (8 atoms, 448 k-points): 35 s on 4 vCPUs (AMD EPYC)."]}}